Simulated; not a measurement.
{"formula": "Ag7PdF12", "space_group": "R-3", "property": "orbital make-up of the electronic states", "method": {"name": "r²SCAN, with Löwdin's projections of the states", "program": "our DFT code", "known_error": "In our tests on 61 crystals, our DFT code and VASP agreed within 0.05 eV on a centre and 1 point on a share nine times in ten, but another choice of orbitals often changes a share by 10 to 60% of itself, and typically moves a centre by 0.1 eV, or by 0.3 for an early metal's d and 0.7 for a metal's p."}, "notes": ["Our DFT code projects the states on free atoms' orbitals, made orthogonal by Löwdin's method, and our own script averages over energy, so counts and shares are approximate.", "A shell's centre is the mean energy of the middle 80% of its filled states, over all its element's atoms, and its marks are the means around their 10% and 90% points. Its count includes its share of the bonds, so a formally empty shell has one too.", "What a shell has below the lowest energy that is counted, as in the 2s bands of N, O and F, is left out, so its count can be short.", "Energies are from the Fermi level, and states are counted down to −12 eV. A shell may have gaps between its marks, so its centre is a mean and needn't be a level. Weight in a distant band can pull a mark far out, and the centre too.", "Densities of states are of both spins, and are converged to about 5%, except beside narrow peaks and in dips. Those at the Fermi level are averaged over about 0.1 eV, so beside a steep edge they take in its tail.", "The rest of the states lies in shells that aren't named, such as most elements' outer s, or in no orbital, as between the atoms. Most metals' empty p shells aren't projected on, so their neighbours' counts and shares take in part of that weight.", "The remaining notes are on the crystal's structure and ground state.", "Without a U, r²SCAN can turn an insulating oxide or halide with moments into a metal.", "r²SCAN can give a metal moments that are too large, or that the real one lacks, and can choose the wrong order."], "caution": "The crystal's structure or ground state is in some doubt; see the notes after the results.", "values": {"filled_shells": {"Ag 4d": {"electrons_per_atom": 9.8, "centre_eV": -1.87, "lower_mark_eV": -4.0, "upper_mark_eV": -0.8}, "Pd 4d": {"electrons_per_atom": 7.7, "centre_eV": -4.5, "lower_mark_eV": -7.3, "upper_mark_eV": -1.8}, "F 2p": {"electrons_per_atom": 5.6, "centre_eV": -4.21, "lower_mark_eV": -6.1, "upper_mark_eV": -1.6}}, "states_at_the_fermi_level_per_eV_per_atom": 0.24, "mean_states_per_eV_per_atom_in_ranges_from_the_fermi_level": {"−1.5 to 0 eV": 0.96, "−0.3 to 0 eV": 0.43, "0 to 0.3 eV": 0.17, "0 to 1.5 eV": 0.17}, "shares_at_the_fermi_level_percent": {"Ag 4d": 63, "F 2p": 32, "Pd 4d": 1, "the rest": 4}, "states_at_the_fermi_level_per_eV_per_atom_of_its_element": {"Ag 4d": 0.44, "Pd 4d": 0.042, "F 2p": 0.13}}, "structure": {"cell": {"a": 12.529, "c": 6.579}, "sites": [["Ag", "3a", 0, 0, 0], ["Ag", "18f", 0.0092, 0.4338, 0.8221], ["Pd", "3b", 0, 0, 0.5], ["F", "18f", -0.0072, 0.1204, 0.3202], ["F", "18f", 0.0545, 0.6241, 0.7901]], "relaxed_in": "r²SCAN", "starting_structure": "a calculated one from the Alexandria database"}, "ground_state": {"method": "r²SCAN", "program": "our DFT code", "energy_above_hull_meV_per_atom": 67, "magnetic_order": "ferromagnetic", "kind_of_order_is_decided_in_this_method": false}, "notes_on_the_results": {"notes": ["Within 1.5 eV of the Fermi level the density of states, per eV and atom and averaged over about 0.1 eV, is highest (2.08) at the lower end of that range. Unaveraged, it is under 0.002, as in a gap or a very light band, from about +0.98 to +1.43 eV.", "The remaining notes are on the crystal's structure and ground state.", "The magnetic order is undecided, since the lowest states are too close to rank with confidence.", "The ground state's Fermi level lies about 0.3 eV below a gap of about 0.4 eV, with 1 hole between them for every 20 atoms."]}, "run_times": {"this_property": ["Our DFT code, r²SCAN single point with density of states (20 atoms, 7×7×7 k-mesh, 12×12×12 k-mesh for the density of states, spin-polarised): 2.3 min on 16 vCPUs (AMD EPYC)."]}}